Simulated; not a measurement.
{"material": "amorphous Ti₀.₈B₀.₂O₁.₃₈N₀.₃₅ on GaN", "family": "amorphous insulators on GaN and silicon carbide", "design": {"channel": "GaN", "host": "Ti", "guest": "B", "share": 0.2, "nitrogen": 0.2}, "what": "band alignment of amorphous Ti₀.₈B₀.₂O₁.₃₈N₀.₃₅ on GaN(0001)", "method": "The line-up is the mean of 10 stacks in r²SCAN, and the insulator's edges are the median of 6 vibrating cells in dielectric-dependent PBE0. All were quenched with the learned potential PET-MAD. The channel's edges are HSE06's, with spin–orbit coupling. The code is our DFT code, but for the channel's lattice and spin–orbit shift and the permittivity, which are VASP's. The interfaces are abrupt, with no interlayer. A stack has a gap if r²SCAN gives it over 0.3 eV at its one k-point. The others are averaged in, and the barriers are unsound if they are the majority. The optical permittivity is from r²SCAN in VASP.", "check_against_measurements": {"summary": "Barriers for holes were compared with 18 photoemission values from three groups, mostly of simple oxides on GaN. A change of insulator within one group's values was 0.63 eV off, against 1.03 eV for predicting no change, but among the metal oxides alone it was hardly better than predicting no change. Barriers for electrons failed the same check (1.6 eV off, no better than no change), and oxynitrides, the interface's own dipole and the other properties are unchecked.", "properties": {"barrier for holes": {"bar": "missed, with an error in a change of 0.63 eV, where 0.5 was allowed and predicting no change gives 1.03", "least_change_taken_as_resolved": "0.65 eV"}}, "failed": {"barrier for electrons": "an error in a change of 1.63 eV, against a bar of 0.50 and 1.60 for predicting no change"}}, "known_limit": "Against 12 measured cases on GaN and SiC, ten of this method's conduction edges were within about 0.8 eV, as often high as low. MgO's was about 3 eV too low, and that of an oxide of Al and Ti 1.5 eV too high. So a change in the barrier for electrons between insulators was no better than predicting none.", "caveats": ["By our own rule, a cell is partly crystallised if its cations' strongest Bragg peak is over half a perfect crystal's. Glassy ones have 0.15 to 0.4 of it, and some lie between.", "The hybrid's gaps of these glasses can miss those of real films by about 2 eV either way. Silica's is 9.9 eV against a measured 8.9 (Afanas'ev and Stesmans, 2000), and MgO's barriers on GaN are 2.3 eV for holes and 0.1 for electrons, against a measured 1.2 and 2.8 (Supardan and colleagues, 2019)."], "against_photoemission": "This very pair wasn't compared. In the check's TiO₂ on GaN, the insulator's conduction edge over the channel's valence edge is 0.53 eV above one group's measured value, and the barrier for holes is 0.34 eV above one group's measured value. Nitrogen moves the valence edge, and this design may miss by another amount.", "percent_of_stacks_with_a_gap": 100.0, "channel_gap_ev": 3.154, "values": {"electron_barrier_ev": 0.582, "hole_barrier_ev": 0.238, "insulator_gap_ev": 3.975}, "standard_errors_of_sampling": {"electron_barrier_ev": 0.111, "hole_barrier_ev": 0.094, "insulator_gap_ev": 0.146}, "partly_crystallised_but_counted_with_the_rest": {"stacks": "0 of 10", "cells_of_the_glass": "0 of 6"}, "definitions": "The barrier for holes is the channel's valence edge less the insulator's, and that for electrons is the insulator's conduction edge less the channel's. By our own rule, the glass's valence edge passes over one filled level for every 20 anions, which in oxides usually puts it 0.2 to 0.7 eV under the highest, and with nitrogen can put it further. Its conduction edge passes over up to as many empty levels that are spread over fewer than ten atoms.", "run_times": ["r²SCAN and HSE06 on the channel's crystal in our DFT code (4 atoms): 11 s on 16 vCPUs (Intel Xeon).", "melt, quench and vibrations of the glass with PET-MAD, 6 runs (109 atoms): 2,207 to 2,312 s each on 4 vCPUs (AMD EPYC).", "r²SCAN relaxation of the glass in our DFT code, 6 runs (109 atoms): 179 to 1,024 s each on 16 vCPUs (AMD EPYC, Intel Xeon).", "levels of the glass in our DFT code, once with HSE06 and twice with dielectric-dependent PBE0, 6 runs (109 atoms): 311 to 602 s each on 16 vCPUs (AMD EPYC, Intel Xeon).", "melt and quench of the insulator on the channel with PET-MAD, 10 runs (299 atoms): 1,542 to 3,973 s each on 16 vCPUs (AMD EPYC).", "r²SCAN relaxation of the stack in our DFT code, 10 runs (389 atoms): 421 to 903 s each on 16 vCPUs (AMD EPYC, Intel Xeon)."]}